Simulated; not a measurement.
{"formula": "RbAlSe2", "space_group": "Fddd", "property": "spin–orbit splittings at the band edges", "method": {"name": "r²SCAN with spin–orbit coupling", "program": "dft", "known_error": "In our tests on 11 semiconductors with no atom heavier than tellurium, r²SCAN's split-off energies were typically 5% under the measured ones (in Carrier and Wei, arXiv:cond-mat/0403409), while its gaps are usually too narrow, and its spin splittings have had only one test against measurement (Sakano et al., arXiv:1205.3005)."}, "notes": ["The bands, and so the gap, were made self-consistent with spin–orbit coupling, with no atom moved.", "The crystal has an inversion, which with time reversal keeps every level twofold, so no band's spins are split.", "The remaining notes are on the crystal's structure and ground state.", "The gap in r²SCAN+rVV10 is typically 20 to 30% too narrow, by our tests."], "structure": {"origin_choice": 2, "cell": {"a": 5.961, "b": 13.725, "c": 24.114}, "sites": [["Rb", "16g", 0.125, 0.125, 0.3049], ["Al", "8a", 0.125, 0.125, 0.125], ["Al", "8b", 0.125, 0.125, 0.625], ["Se", "32h", 0.1238, 0.2783, 0.4294]], "relaxed_in": "r²SCAN+rVV10", "starting_structure": "a calculated one from the Open Quantum Materials Database"}, "values": {"r²SCAN_gap_without_the_coupling_eV": 3.21, "r²SCAN_gap_with_the_coupling_eV": 3.21, "valence_top_at": "Γ", "conduction_bottom_at": "Γ", "valence_spin_splitting_meV": 0, "valence_spin_splitting_coefficient_α_eV_Å": 0, "conduction_spin_splitting_meV": 0, "conduction_spin_splitting_coefficient_α_eV_Å": 0}, "ground_state": {"method": "r²SCAN+rVV10", "program": "dft", "energy_above_hull_meV_per_atom": 24, "magnetic_order": "none"}, "notes_on_the_results": {"notes": ["Without the coupling, neither edge is a threefold level that lies clear of the other bands, so no split-off energy is given.", "The remaining notes are on the crystal's structure and ground state.", "The crystal lies 24 meV per atom above another structure of this formula, one from Alexandria in space group C2/c."]}, "run_times": {"this_property": ["r²SCAN single point, 2 runs (16 atoms): 13 s (20 k-points) and 22 s (80 k-points) on 4 vCPUs (Intel Xeon).", "r²SCAN single point with band energies (16 atoms, 20 k-points, bands at 45 k-points): 12 s on 16 vCPUs (AMD EPYC).", "r²SCAN single point with band energies (16 atoms, 20 k-points, bands at 4 k-points): 17 s on 4 vCPUs (Intel Xeon).", "r²SCAN+SOC single point with band energies (16 atoms, 20 k-points, with a search for the band edges over many further k-points): 25 s on 16 vCPUs (AMD EPYC).", "Together these used 13 vCPU-minutes."]}}